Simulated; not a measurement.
{"formula": "HgCr2S4", "space_group": "Fd-3m", "property": "relaxed structure and ground state", "method": {"name": "AM05", "program": "VASP 6.6.1", "in_general": "The crystal is relaxed with density functional theory in VASP, a plane-wave PAW code, using AM05, a GGA functional, with spin. DFT starts from a learned potential's guess (PET-MAD or PET-OMat) where that lies near the starting structure, and from the starting structure too where the guess goes far. A few collinear magnetic orders are tried wherever a moment survives, and the relaxation keeps the starting symmetry unless such an order lowers it. All this is at 0 K, for perfectly ordered crystals, without zero-point energy, spin–orbit coupling, a Hubbard U or long-range dispersion forces. VASP gives the energies, forces and stresses, and our own optimiser moves the atoms and the cell, with the stress corrected for the finite cutoff.", "caveats": ["The ground state's runs didn't search the filling of the open d or f shell, so a state of lower energy, perhaps with a gap, may have been missed."]}, "caution": "Some of these results are doubtful; see the notes after them.", "structure": {"origin_choice": 2, "cell": {"a": 10.178}, "sites": [["Hg", "8a", 0.125, 0.125, 0.125], ["Cr", "16d", 0.5, 0.5, 0.5], ["S", "32e", 0.2668, 0.2668, 0.2668]], "relaxed_in": "AM05", "starting_structure": "a calculated one from the Materials Project", "before_relaxation": {"space_group": "Fd-3m", "origin_choice": 2, "cell": {"a": 10.3}, "sites": [["Hg", "8a", 0.125, 0.125, 0.125], ["Cr", "16d", 0.5, 0.5, 0.5], ["S", "32e", 0.2659, 0.2659, 0.2659]]}}, "values": {"volume_Å3_per_atom": 18.83, "density_g_per_cm3": 5.45, "band_gap_eV": 0.0, "magnetic_order": "ferromagnetic", "net_spin_moment_μB_per_formula_unit": 5.98, "largest_atomic_spin_moment_μB": 2.66}, "notes_on_the_results": {"notes": ["Relaxed HgCr₂S₄: space group Fd-3m, 14 atoms in the primitive cell, 18.83 Å³ per atom, 5.45 g/cm³", "Neighbours: Hg has 4 S at 2.50 Å [HgS₄ tetrahedron]. Cr has 6 S at 2.39 Å [CrS₆ octahedron, angles 81 to 99°]. S has 3 Cr at 2.39 Å and 1 Hg at 2.50 Å. The shortest Cr–Cr distance is 3.60 Å.", "Elemental S couldn't be calculated in AM05, so there is no formation energy.", "Magnetism: undecided, since the lowest states are too close to rank with confidence. One has opposed spins and no net moment, and the results here are for another, which is ferromagnetic, with a net moment of 5.98 μB per formula unit (μ₀M = 0.529 T). The moments within atomic spheres, whose radii are about 0.4 of each atom's shortest bond and so grow with it, are Cr 2.66, S −0.05 μB.", "This is the lowest state found from five collinear starts. On the structure relaxed from parallel spins, rougher runs with fewer k-points give the states these energies in meV per Cr, by the share of Cr–Cr pairs that are opposed: parallel, 0; 1/3 at 3.60 Å and 2/3 at 6.23 Å, +6.5; 2/3 at 3.60 Å and 1/3 at 6.23 Å, +39; 2/3 at 3.60 Å and 2/3 at 6.23 Å, +54. With each relaxed and with the full k-points, the best other state lies 4.3 meV per Cr higher. The gap depends on the order: in AM05 and on the same k-points, the other state, with opposed spins and no net moment, has a gap of 0.51 eV. The list leaves out the state without moments, which lies at +1111.", "Band gap (AM05): none, as the valence and conduction bands overlap, by at least 0.30 eV. The density of states at the Fermi level, averaged over about 0.1 eV, is 0.07 per eV per atom. Its spin polarisation is 69%, in favour of the majority spin. It only just counts as a half-metal: the majority spin has a gap of 0.70 eV, with the Fermi level 0.08 eV above the gap's lower edge. But the average reaches an edge of that gap, so the polarisation isn't a half-metal's 100% in the other spin, and the crystal may only be near one."]}, "run_times": {"this_calculation": ["VASP, AM05 single point, 6 runs (14 atoms): from 35 s (5×5×5 k-mesh, light settings) to 3.0 min (6×6×6 k-mesh, spin-polarised) on 16 vCPUs, summing to 8.6 min.", "VASP, AM05 single point, 3 runs (28 atoms, spin-polarised): from 4.8 min (64 k-points, light settings) to 16 min (108 k-points) on 32 vCPUs, summing to 27 min.", "The learned potential PET-OMat, finite-difference Hessian to precondition DFT's relaxation, 2 runs: 8 s (14 atoms) and 12 s (28 atoms) on 4 vCPUs (AMD EPYC).", "VASP, AM05 relaxation (14 atoms, 4×4×4 k-mesh, spin-polarised, 3 steps): 4.4 min on 16 vCPUs (Intel Xeon).", "VASP, AM05 relaxation (28 atoms, 36 k-points, spin-polarised, 5 steps): 22 min on 32 vCPUs (Intel Xeon).", "VASP, AM05 single point with band energies (14 atoms, 6×6×6 k-mesh, bands at 92 k-points, spin-polarised): 7.2 min on 16 vCPUs (AMD EPYC).", "Together these used 31 vCPU-hours."]}}